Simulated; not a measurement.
{"series": "Capture at the (+1/0) level of Sn_Ga in crystalline InGaZnO₄, with Ga and Zn ordered in rows, alone and with a neighbouring defect", "what_changes": "the neighbour", "about": "These values are gathered from the members' own records, and the series may have further members that aren't given here. A pair of members is compared in the methods that have both. The methods disagree on it if two put it in opposite orders, each by more than any stated margin, and it's otherwise too close to tell if one is within that margin. Signs are counted likewise. A percentage is null where the mean size is within the margin. Agreement between methods doesn't show that they're right.", "quantities": [{"quantity": "the level above the valence band, in eV", "methods_and_checks": ["DFT, in supercells of 120 to 224 sites, with the screened hybrid HSE06, r²SCAN with 1/ε∞ of exact exchange (DD-r²SCAN), the middle-range hybrid HISS and plain r²SCAN. Each has its own band edges and its own curves, along the line between the two charges' minima. A small v is a vacancy. HSE06's levels passed their lab check, missing 55 measured ones, mostly in Si, Ge and GaN, by 0.13 eV on average (10% of the gap), while HISS's and r²SCAN's failed it. HSE06's differences within a host missed by 0.14 eV, nearly their own mean size, its only three in oxides were about 0.4 eV too shallow, and no gate oxide or silicon nitride was checked."], "members": [{"member": "Li_Zn–Sn_Ga", "note": "Its own record has further notes.", "DD-r²SCAN": 0.86}, {"member": "N_O–Sn_Ga", "note": "It lies on site 3 of O's 4 kinds (2 Ga and 2 Zn at a mean 2.03 Å in the crystal). Its own record has further notes.", "HSE06": 1.36, "DD-r²SCAN": 2.06, "HISS": 1.99, "r²SCAN": 0.56}, {"member": "F_O–Sn_Ga", "note": "It lies on site 1 of O's 4 kinds (2 Ga and 2 Zn at a mean 1.99 Å in the crystal). +1 is never the stable charge. Its own record has further notes. In F_O–Sn_Ga(0), F has left its site.", "HSE06": 2.38, "DD-r²SCAN": 2.93, "HISS": 2.96}, {"member": "Sn_Ga–F_i", "note": "Its own record has further notes. It's outside the gap in r²SCAN.", "DD-r²SCAN": 1.24, "HISS": 1.12, "r²SCAN": -0.16}, {"member": "Sn_Ga–Zn_Ga", "note": "It's outside the gap in r²SCAN.", "HSE06": 0.2, "DD-r²SCAN": 0.83, "HISS": 0.71}]}, {"quantity": "the mean of the two charges' relaxation energies, in eV", "methods_and_checks": ["DFT, in supercells of 120 to 224 sites, with the screened hybrid HSE06, r²SCAN with 1/ε∞ of exact exchange (DD-r²SCAN), the middle-range hybrid HISS and plain r²SCAN. Each has its own band edges and its own curves, along the line between the two charges' minima. A small v is a vacancy. These missed their lab check: 20 in HSE06, mostly in GaN, were too large by 0.17 eV on average (53% of their mean), as an offset and not a factor, though changes within a host were good to 28%."], "members": [{"member": "Li_Zn–Sn_Ga", "note": "Its own record has further notes. HSE06's, DD-r²SCAN's and HISS's rest on an extended curve.", "HSE06": 1.06, "DD-r²SCAN": 1.21, "HISS": 1.32}, {"member": "N_O–Sn_Ga", "note": "It lies on site 3 of O's 4 kinds (2 Ga and 2 Zn at a mean 2.03 Å in the crystal). Its own record has further notes.", "HSE06": 1.05, "DD-r²SCAN": 1.18, "HISS": 1.25, "r²SCAN": 0.8}, {"member": "F_O–Sn_Ga", "note": "It lies on site 1 of O's 4 kinds (2 Ga and 2 Zn at a mean 1.99 Å in the crystal). +1 is never the stable charge. Its own record has further notes. In F_O–Sn_Ga(0), F has left its site. HSE06's rests on an extended curve.", "HSE06": 1.31, "DD-r²SCAN": 1.34, "HISS": 1.42}, {"member": "Sn_Ga–F_i", "note": "Its own record has further notes. HSE06's, DD-r²SCAN's, HISS's and r²SCAN's rest on an extended curve.", "HSE06": 1.59, "DD-r²SCAN": 1.67, "HISS": 1.78}, {"member": "Sn_Ga–Zn_Ga", "note": "HSE06's, DD-r²SCAN's, HISS's and r²SCAN's rest on an extended curve.", "HSE06": 0.86, "DD-r²SCAN": 1.13, "HISS": 1.26, "r²SCAN": 0.31}]}, {"quantity": "the classical barrier to capturing an electron, in eV, where the level is in the gap and the curves give one under 2.5", "methods_and_checks": ["DFT, in supercells of 120 to 224 sites, with the screened hybrid HSE06, r²SCAN with 1/ε∞ of exact exchange (DD-r²SCAN), the middle-range hybrid HISS and plain r²SCAN. Each has its own band edges and its own curves, along the line between the two charges' minima. A small v is a vacancy. These missed their lab check: half of 16 in HSE06 were 0.12 to 2.3 eV where the measured activation energy is under 0.09, so a high one doesn't show that the real capture is slow."], "members": [{"member": "Li_Zn–Sn_Ga", "note": "Its own record has further notes."}, {"member": "N_O–Sn_Ga", "note": "It lies on site 3 of O's 4 kinds (2 Ga and 2 Zn at a mean 2.03 Å in the crystal). Its own record has further notes.", "HSE06": 0.06, "r²SCAN": 0.02}, {"member": "F_O–Sn_Ga", "note": "It lies on site 1 of O's 4 kinds (2 Ga and 2 Zn at a mean 1.99 Å in the crystal). +1 is never the stable charge. Its own record has further notes. In F_O–Sn_Ga(0), F has left its site.", "DD-r²SCAN": 0.01, "HISS": 0.02}, {"member": "Sn_Ga–F_i", "note": "Its own record has further notes.", "HSE06": 0.04}, {"member": "Sn_Ga–Zn_Ga"}]}, {"quantity": "the classical barrier to capturing a hole, in eV, where the level is in the gap and the curves give one under 2.5", "methods_and_checks": ["DFT, in supercells of 120 to 224 sites, with the screened hybrid HSE06, r²SCAN with 1/ε∞ of exact exchange (DD-r²SCAN), the middle-range hybrid HISS and plain r²SCAN. Each has its own band edges and its own curves, along the line between the two charges' minima. A small v is a vacancy. These missed their lab check: half of 16 in HSE06 were 0.12 to 2.3 eV where the measured activation energy is under 0.09, so a high one doesn't show that the real capture is slow."], "members": [{"member": "Li_Zn–Sn_Ga", "note": "Its own record has further notes. HSE06's, DD-r²SCAN's and HISS's rest on an extended curve.", "DD-r²SCAN": 0.01, "HISS": 0.06}, {"member": "N_O–Sn_Ga", "note": "It lies on site 3 of O's 4 kinds (2 Ga and 2 Zn at a mean 2.03 Å in the crystal). Its own record has further notes.", "HSE06": 0.07, "r²SCAN": 0.01}, {"member": "F_O–Sn_Ga", "note": "It lies on site 1 of O's 4 kinds (2 Ga and 2 Zn at a mean 1.99 Å in the crystal). +1 is never the stable charge. Its own record has further notes. In F_O–Sn_Ga(0), F has left its site."}, {"member": "Sn_Ga–F_i", "note": "Its own record has further notes. HSE06's, DD-r²SCAN's and HISS's rest on an extended curve.", "DD-r²SCAN": 0.01, "HISS": 0.04}, {"member": "Sn_Ga–Zn_Ga", "note": "HSE06's, DD-r²SCAN's and HISS's rest on an extended curve.", "DD-r²SCAN": 0.01, "HISS": 0.05}]}]}